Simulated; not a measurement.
{"formula": "Sc3InO", "space_group": "Pm-3m", "property": "phonon-limited electrical resistivity", "method": {"name": "Harmonic phonons and their coupling to the electrons by linear response in r²SCAN, without spin–orbit coupling, and then the Boltzmann equation, whose result our own script scales to the converged plasma energy", "program": "dft", "known_error": "In our tests it gave 0.35 to 1.6 times the measured resistivities of 37 compounds, and typically 0.85 times."}, "notes": ["The mesh of phonons stands for a supercell 13 Å wide. The electrons' smearing of 0.4 eV, with which the phonons were calculated, can hide a weak charge-density wave. For the sums over the Fermi surface, the phonons and their coupling were interpolated onto a much denser mesh.", "The wire is a square one along an edge of the cubic cell, whose walls scatter every electron diffusely. Wires in other directions may differ: in our two tests on cubic metals, they gave up to 7% more in NiAl, and about twice as much in ReO₃.", "Spin fluctuations are left out, and if they are strong here they would add to the resistivity.", "In our tests on 20 superconductors, λ in r²SCAN was typically 1.5 times the value inferred from experiment."], "caution": "Some of these results are doubtful; see the notes after them.", "structure": {"cell": {"a": 4.434}, "sites": [["Sc", "3c", 0, 0.5, 0.5], ["In", "1a", 0, 0, 0], ["O", "1b", 0.5, 0.5, 0.5]], "relaxed_in": "r²SCAN", "starting_structure": "a calculated one, made by putting other elements into a structure from the Materials Project or the Crystallography Open Database and relaxing it with the learned potential PET-OMat"}, "values": {"resistivity_300K_microohm_cm": 33, "resistivity_rise_300K_percent_per_K": 0.4, "resistivity_77K_microohm_cm": 3.2, "resistivity_of_8nm_wire_along_best_of_three_axes_300K_microohm_cm": 51, "current_weighted_mean_free_path_300K_nm": 4.7, "drude_lifetime_300K_fs": 12, "electronic_thermal_conductivity_by_wiedemann_franz_300K_W_per_m_K": 22, "plasma_energy_eV": 3.4, "root_mean_square_fermi_speed_1e6_m_per_s": 0.35, "states_of_both_spins_at_fermi_level_per_eV_per_atom": 0.66, "electron_phonon_coupling_lambda": 0.35, "transport_electron_phonon_coupling": 0.37, "phonon_energy_below_which_half_of_the_transport_coupling_lies_meV": 27, "phonon_energy_below_which_half_of_the_resistivity_at_77K_lies_meV": 23}, "ground_state": {"method": "r²SCAN", "program": "dft", "energy_above_hull_meV_per_atom": 0, "magnetic_order": "none"}, "notes_on_the_results": {"notes": ["In μΩ cm, the resistivity is 1207 times the transport coupling, λ_tr, over the square of the plasma energy in eV, times 0.90 for how fully 300 K excites the phonons, and times 0.96 for the rest: the current favours the states that scatter least, and the bands change within kT of the Fermi level. The rise with temperature and the value at 77 K are by Ziman's formula, which at 77 K lay 10 to 80% above the full Boltzmann equation in our tests.", "The mean free path isn't scaled to the converged plasma energy, and its convergence with the mesh for the Fermi surface wasn't checked. With an eighth of the points on the mesh for the Fermi surface, the resistivity comes out within 1%, and the wire's differs by under 1%. The full mesh's density of states is within 3% of the converged one. The phonons' own mesh wasn't refined. The phonons were calculated directly at none of the wavevectors that would double the primitive cell, so an instability there could be missed."]}, "run_times": {"this_property": ["r²SCAN single point, 2 runs (5 atoms): 4 s (5×5×5 k-mesh) and 7 s (11×11×11 k-mesh) on 4 vCPUs (AMD EPYC).", "r²SCAN relaxation (5 atoms, 500 k-points, 2 steps): 7 s on 4 vCPUs (AMD EPYC).", "r²SCAN DFPT electron–phonon coupling with its ground state, Boltzmann resistivity and Eliashberg equations (5 atoms, 9×9×9 k-mesh, 3×3×3 q-mesh, 22×22×22 fine k- and q-mesh): 4.1 min on 16 vCPUs (AMD EPYC).", "Together these used 67 vCPU-minutes."]}}